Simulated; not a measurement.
{"formula": "Hf3Cu8", "space_group": "Pnma", "property": "optical response and colour of a metal", "method": {"name": "r²SCAN", "program": "dft", "known_error": "In our tests on 21 metals, its reflectance near 633 nm missed the measured one by 4 percentage points in the median, but by 19 to 28 in copper, TiN and AuAl₂, and in an earlier test by 38 in VN."}, "notes": ["The spectrum is that of independent particles, without local fields or spin–orbit coupling. The free electrons' damping isn't calculated, but taken as 0.1 eV. The transitions between bands are smeared by 0.1 eV, and their lifetimes, which would smooth peaks and dips, are left out.", "A reflectance is a flat surface's at normal incidence, and the colour is that of its mirror reflection in daylight. They and ε are means over polarisations. The film is free-standing and has that mean ε, and the sunlight is AM1.5G. The sphere is far smaller than the wavelength, and a value for a range is a mean over photon energy.", "r²SCAN puts the filled d bands of Cu too high, so any transitions from them begin too low, in a true metal by some tenths of an eV.", "The lowest plasmon is taken as the first energy at which ε₁ rises through zero with an ε₂ under 2, or under 5 if that zero is sharp. The strongest peak of energy loss can lie far higher. Over 8 eV ε₁ often grazes zero, so the plasmon can be many eV wide, and another zero could have counted. Its energy hasn't been tested against measurement."], "values": {"unscreened_plasma_energy_of_free_electrons_eV": 1.9, "least_unscreened_plasma_energy_over_polarisations_eV": 1.84, "polarisation_of_plasmon_and_onset": "none, as they are those of the mean ε", "lowest_plasmon_eV": 14.56, "interband_onset_eV": null, "reflectance_percent": {"450 nm": 54, "550 nm": 57, "633 nm": 62, "650 nm": 62}, "permittivity_at_633_nm": {"ε1": -7.2, "ε2": 20}, "interband_ε2": {"0.5 eV": 115, "0.75 eV": 73, "1 eV": 51, "1.25 eV": 36, "1.5 eV": 29, "2 eV": 19, "3 eV": 12, "5 eV": 6.8}, "plasmonic_quality_−ε1/ε2_at_633_nm": 0.37, "colour_CIELAB": {"L*": 80, "a*": 2, "b*": 4, "C*": 4}, "sunlight_absorbed_by_an_opaque_piece_percent": 36, "daylight_through_a_10_nm_film_percent": 25, "width_of_hyperbolic_range_eV": 0.0, "absorption_of_a_small_sphere_in_water_um2_per_um3": {"400 to 700 nm": 17, "700 to 1350 nm": 4.3}, "mean_interband_ε2_from_800_to_2500_nm": 56}, "structure": {"cell": {"a": 7.751, "b": 8.074, "c": 9.871}, "sites": [["Hf", "4c", 0.0402, 0.25, 0.048], ["Hf", "8d", 0.0627, 0.5536, 0.6409], ["Cu", "4c", 0.1305, 0.25, 0.7655], ["Cu", "4c", 0.1766, 0.25, 0.5171], ["Cu", "4c", 0.2164, 0.25, 0.2747], ["Cu", "4c", 0.3836, 0.25, 0.9027], ["Cu", "8d", 0.1211, 0.5784, 0.1601], ["Cu", "8d", 0.199, 0.5001, 0.9074]], "relaxed_in": "r²SCAN", "starting_structure": "a measured one from the Crystallography Open Database"}, "ground_state": {"method": "r²SCAN", "program": "dft", "energy_above_hull_meV_per_atom": 1, "magnetic_order": "none"}, "notes_on_the_results": {"notes": ["The free electrons' plasma energy is 1.90 eV (1.8 along a, 1.9 along b and 1.9 along c). With the transitions between bands, the lowest plasmon lies at 14.56 eV, where the mean ε₁ rises through zero and ε₂, with the free electrons' part, is 1.2.", "The mean ε₂ of the transitions between bands is already over 1 at 0.3 eV, the lowest energy that is looked at, so no onset is given. A clear window, in which it stays under 1 just above the plasmon, is looked for only where the plasmon lies under 5 eV.", "At 633 nm, depending on the polarisation, it reflects 61% along a, 64% along b and 60% along c, a contrast of 4 points.", "The absorption of a small sphere of it in water has no strong, clear peak between 0.5 and 5 eV, but rises to 69 μm² per μm³ by 5 eV. The sphere's plasmon needs ε₁ near −3.5 and a small ε₂."]}, "run_times": {"this_property": ["r²SCAN single point with independent-particle optics (44 atoms, 96 k-points, 48-point k-mesh for the optics, 712 bands, k·p interpolation between the k-points): 8.4 min on 16 vCPUs (Intel Xeon)."]}}